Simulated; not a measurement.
{"formula": "FrAuCl3", "space_group": "I4/mmm", "property": "band gap", "method": {"name": "HSE06, without phonons or spin–orbit coupling, but for the values that name the coupling", "program": "dft", "known_error": "In our one test on a compound with trivalent Cu, Ag or Au, the mixed-valent AgO, HSE06's gap was a few tenths of an eV narrower than the measured one, though it often overstates other metals' gaps between d levels."}, "notes": ["HSE06's band edges were sought on its k-mesh, at points where the ground state's bands lie at or near their edges, and where its own levels pointed to a narrower gap. So a place that symmetry doesn't fix is usually taken from those bands, and is only rough.", "The change that spin–orbit coupling makes to the gap is from HSE06 made self-consistent with it.", "Coordinates of k are in the reciprocal axes of the conventional cell.", "The remaining notes are on the crystal's structure and ground state.", "Rough estimates, from structures that learned potentials relaxed, put some other structures of this formula higher, and DFT didn't calculate them.", "Nearly all the compounds of Fr from which the hull is built are copies of like elements' compounds, so a missing competing phase is likelier than usual."], "values": {"band_gap_eV": 1.1, "gap_type": "indirect", "valence_top_at": "near k = (0.4, 0, 0)", "conduction_bottom_at": "zone-boundary point k = (0.5, 0, 0.5)", "least_direct_gap_eV": 1.13, "least_direct_gap_at": "near k = (0.47, 0, 0)", "band_gap_with_spin_orbit_eV": 1.07, "least_direct_gap_with_spin_orbit_eV": 1.1}, "structure": {"cell": {"a": 7.396, "c": 10.868}, "sites": [["Fr", "4d", 0, 0.5, 0.25], ["Au", "2a", 0, 0, 0], ["Au", "2b", 0, 0, 0.5], ["Cl", "4e", 0, 0, 0.2125], ["Cl", "8h", 0.276, 0.276, 0]], "relaxed_in": "r²SCAN+rVV10", "starting_structure": "a guess, made by putting other elements into another crystal's structure, with its cell estimated from like compounds, by learned potentials and a fit to DFT's volumes"}, "ground_state": {"method": "r²SCAN+rVV10", "program": "dft", "energy_above_hull_meV_per_atom": 0, "band_gap_eV": 0.65, "band_gap_with_spin_orbit_eV": 0.62, "magnetic_order": "none"}, "notes_on_the_results": {"notes": ["In hindsight, the test on AgO probably shows no error of HSE06's."]}, "run_times": {"this_property": ["HSE06 single point with band energies (10 atoms, 75 k-points, bands at 2 k-points): 23 s on 32 vCPUs (AMD EPYC).", "HSE06 single point with band energies (10 atoms, 16 k-points, bands at 4 k-points): 12 s on 16 vCPUs (AMD EPYC).", "HSE06+SOC single point with band energies (10 atoms, 16 k-points, bands at 4 k-points): 6.1 min on 32 vCPUs (AMD EPYC).", "Together these used 3.5 vCPU-hours."]}}